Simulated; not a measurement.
{"formula": "La5Ge3", "space_group": "P6_3/mcm", "property": "surface energy and work function", "of": {"face": "(1 0 -1 0)", "termination": "Ge, with La at 0.40 Å beneath it as cut"}, "method": {"name": "r²SCAN on a slab", "program": "dft", "known_error": "In our r²SCAN tests on four faces of Fe and Ni, work functions were 0.25 to 1.0 eV too low, and Fe's mean surface energy matched measurement; other magnets' are untested."}, "notes": ["The slab was started in the crystal's magnetic order, and no other was tried at the face.", "The surface stress is rough: in our test on one face of a metal, it went from 0.8 to 1.9 N/m with the mesh and the thickness.", "The cut breaks 19.3 La–Ge (3.23 to 3.31 Å) and 12.9 La–La (3.81 Å) bonds per nm², for the two new faces together.", "The slab is bare and stoichiometric. A learned potential (PET-OMat) chose its cut and starting positions, from which r²SCAN relaxed it, with its middle held. A reconstruction may have been missed, and no other thickness was tried.", "The remaining notes are on the crystal's structure and ground state.", "r²SCAN can give a metal moments that are too large, or that the real one lacks, and can choose the wrong order."], "values": {"surface_energy_J_per_m2": 0.96, "work_function_eV": 3.61, "tensile_surface_stress_averaged_over_directions_N_per_m": 1.4, "outer_atoms_move_out_from_slab_middle_A": {"Ge": -0.16}}, "structure": {"cell": {"a": 9.112, "c": 6.821}, "sites": [["La", "4d", "1/3", "2/3", 0], ["La", "6g", 0.2618, 0, 0.25], ["Ge", "6g", 0.616, 0, 0.25]], "relaxed_in": "r²SCAN", "starting_structure": "a calculated one from the Materials Project", "slab": {"atoms": 32, "thickness_A": 15.8, "surface_cell": {"a": 6.82, "b": 9.11, "gamma": 90.0}}}, "ground_state": {"method": "r²SCAN", "program": "dft", "energy_above_hull_meV_per_atom": 36, "magnetic_order": "ferromagnetic"}, "notes_on_the_results": {"notes": ["Another cut of this face gives 0.89 J/m², as the mean of its two sides."]}, "run_times": {"this_property": ["The learned potential PET-OMat, first guess at the structure, which DFT may not use (16 atoms): 9 s on 4 vCPUs (AMD EPYC).", "The learned potential PET-OMat, screening and relaxations of candidate slabs, 3 runs (at most 96 atoms): from 70 s (1 face) to 4.0 min (12 faces) on 16 vCPUs (AMD EPYC), summing to 6.9 min.", "r²SCAN relaxation in a fixed cell, with its SCF unconverged (32 atoms, 16 k-points, spin-polarised, cell with vacuum, 4 steps): 26 min on 16 vCPUs (AMD EPYC).", "r²SCAN relaxation in a fixed cell, 5 runs (32 atoms, spin-polarised, cell with vacuum): from 11 min (24 k-points, 4 steps) to 76 min (16 k-points, 9 steps) on 16 vCPUs, summing to 2.6 h.", "r²SCAN single point, 8 runs (spin-polarised): from 2.0 min (16 atoms, 360 k-points) to 28 min (32 atoms, 36 k-points, cell with vacuum) on 16 vCPUs, summing to 80 min.", "Together these used 72 vCPU-hours.", "These runs were for 5 cuts of its faces together."]}}